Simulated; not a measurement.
{"formula": "BaTa2O6", "space_group": "P-31m", "property": "point defect", "of": {"defect": "La on Ba's site"}, "method": {"name": "r²SCAN supercell at one k-point, searched from several starting structures in PBEsol, relaxed in VASP, given its energies by single points in our DFT code, corrected for its size, and set against HSE06's band edges", "program": "VASP 6.6.1 for the supercells' structures, with our DFT code for their energies, our DFT code for the band edges and the permittivity, and pydefect 0.10.1 for the correction", "known_error": "Twenty donors' levels were 0.15 eV from measured ones on average, but the seven deeper than 0.1 eV were 0.4 off and the worst 1.4; formation energies were 0.5 eV off for Schottky and Frenkel pairs, nearly all in halides, and a like calculation of neutral oxygen vacancies was 0.8 eV off. All those tests but the oxygen vacancies' had VASP's energies for the supercells, and not our DFT code's. The cells weren't relaxed again in our DFT code, which would usually change the energies only slightly. A capture's relaxation and emission peak are more sensitive to that."}, "notes": ["Charges from +1 to −1 were calculated, in a supercell of 72 atoms whose images lie 10.7 Å apart. There, at one mean-value k-point, away from Γ, VASP relaxed eleven defect structures with PBEsol, and then, with r²SCAN, the best at each charge that the defect held. A relaxation stops, often at its first step in the second functional, once it is predicted to gain under 4 meV more in the first or 8 meV in the second, and that gain is counted. One that runs out of steps may have up to 50 meV left. The size correction (after Kumagai and Oba) uses a static permittivity of 9.5 to 18.3 by axis.", "Where La has a partly filled d or f shell, its levels are less sure, since r²SCAN misplaces such a shell.", "The remaining notes are on the crystal's structure and ground state.", "In a wide-gap oxide of Ti, V, Nb, Ta, Mo or W, the gap in r²SCAN is typically 0 to 15% below the measured edge of absorption, by our tests."], "caution": "Some of these results are doubtful; see the notes after them.", "structure": {"cell": {"a": 5.351, "c": 5.679}, "sites": [["Ba", "1a", 0, 0, 0], ["Ta", "2d", "1/3", "2/3", 0.5], ["O", "6k", 0.3953, 0, 0.303]], "relaxed_in": "r²SCAN", "starting_structure": "a calculated one from the Alexandria database"}, "values": {"host_band_gap_eV": 5.93, "stable_charges": [1, 0, -1], "transition_levels": [{"charges": "+1/0", "above_valence_band_eV": 4.59, "below_conduction_band_eV": 1.34, "kind": "electron localised at the defect"}, {"charges": "0/-1", "above_valence_band_eV": null, "below_conduction_band_eV": null}], "formation_energy_with_fermi_level_at_valence_band_top_eV": {"+1": -3.42, "0": 1.17, "-1": 6.22}, "formation_energy_with_fermi_level_in_mid_gap_eV": -0.46, "growth_for_these_energies": {"favours_the_defect": "most", "chemical_potentials_from_elements_at_0_K_eV": {"La": -4.18, "Ba": -3.48}, "in_equilibrium_with": ["solid Ba₄LaTa₁₀O₃₀ (structure by analogy)"]}, "unpaired_electrons": {"+1": 0, "0": 1, "-1": 0}, "capture_of_a_carrier": {"charge_before": 0, "captures": "hole", "zero_phonon_line_eV": 4.59, "relaxation_energy_eV": 1.42, "mean_phonon_energy_meV": 55, "huang_rhys_factor": null, "classical_barrier_to_nonradiative_capture_eV": 1.77, "emission_peak_if_radiative_eV": 3.17, "emission_width_at_300_K_eV": 0.74}}, "ground_state": {"method": "r²SCAN", "program": "our DFT code", "energy_above_hull_meV_per_atom": 17, "magnetic_order": "none"}, "notes_on_the_results": {"notes": ["Aligned by the mean electrostatic potential, HSE06's valence-band top lies 0.71 eV below r²SCAN's, and its conduction-band bottom 0.39 eV above r²SCAN's, whose gap is 4.84 eV with the supercell's settings. These values leave out spin–orbit coupling, which narrows the ground state's gap by 0.05 eV. Unless it is said below, a deep level stays put while those edges move, so its depth changes by that edge's shift.", "The formation energies and levels are from single points in our DFT code with r²SCAN, at the same k-point, on the structures that VASP relaxed: the perfect cell's and the defect's at charges of +1, 0 and −1, and also as the trapped electron distorts it. The elements' energies are our DFT code's too, as the chemical potentials are. The structures, the spins, the orbitals that decide which states count and the relaxation that follows a capture are VASP's. So are r²SCAN's own gap and band edges above, and the energy by which the perfect crystal traps a carrier, which therefore compares only roughly with the energies here.", "At the level (+1/0) the electron is localised on a pair of Ta that were 3.11 Å apart. Its energy is taken from the orbital that it fills, in the distorted cell with that orbital empty, since r²SCAN would spread it out, and moves with the conduction-band bottom from r²SCAN to HSE06. The level (0/−1) isn't settled, since if the localised electron comes out too deep, it comes out too near the conduction band. The crossing (+1/−1) doesn't depend on that, and lies 4.82 eV above the valence-band top.", "At a charge of +1, it has 6 O at 2.55 to 2.58 Å, where Ba had 6 O at 2.73 Å. At a charge of −1, it has 7 O at 2.38 to 2.87 Å, where Ba had 6 O at 2.73 Å, and lies 0.5 Å off the site, and one O atom has moved 0.7 Å towards the defect's site. At a charge of 0 the defect has the localised electron. It is shared by two Ta, which close from 3.11 to 2.85 Å and hold 35% of its orbital each.", "At a charge of 0 the defect can capture a hole from the valence-band top, which frees 4.59 eV. The atoms then move, by 7.6 amu^½ Å in mass-weighted distance, and give 1.42 eV to phonons, so the emission peaks at 3.17 eV. Of that relaxation, 0.30 eV is the correction for the cell's size, mostly for the ions' polarisation beyond it. The motion and its forces are only those within the cell. By the forces that set off that motion, the phonons' mean energy is 55 meV, and so the Huang–Rhys factor is 26. That makes the band 0.66 eV wide at half its height in the cold, and 0.74 eV at 300 K. The two states' parabolas cross 1.8 eV up, which is the classical barrier to capture without light. Any error in HSE06's gap passes into these energies. Stiff modes rule the phonons' mean energy, and far softer ones the atoms' motion, so that Huang–Rhys factor can't be trusted. The hole is taken from its band's edge, though by this method it first traps itself in this crystal, by 0.75 eV, which would lower the zero-phonon line by as much. In our tests in GaN, this method's emission peaks were 0.15 to 0.9 eV too low.", "By this method an electron also traps itself in the perfect crystal, by 0.99 eV, so no more than the rest of its depth binds it to the defect.", "These numbers aren't settled, and are only for information. Counted from the valence-band top, the runs put the level (0/−1) at 5.06 eV.", "O₂ is taken as no richer than at 1000 K and 1 bar, and all else is at 0 K. With the Fermi level less than 3.42 eV above the valence-band top its energy is below zero, so it would form until it had pushed the Fermi level back.", "The charge 0 is stable by only 0.23 eV, which is within this method's error, so it may not be stable at all. Only the nearest neighbours are listed, so longer bonds may be left out. In such a compound of Ta, HSE06's gap may be too wide as well as too narrow, and the levels' depths err with it. The edges' error also passes into the formation energies of charged states, and of those with a shallow or localised carrier.", "The remaining notes are on the crystal's structure and ground state.", "The crystal lies 17 meV per atom above another structure of this formula, one built by analogy with a form of BaNb₂O₆, in space group Pbam."]}, "run_times": {"this_property": ["Our DFT code, r²SCAN single point (9 atoms, 81 k-points): 4 s on 4 vCPUs (AMD EPYC 9R45).", "Our DFT code, HSE06 single point with band energies (9 atoms, 4×4×4 k-mesh, bands at 5 k-points): 67 s on 16 vCPUs (Intel Xeon).", "Our DFT code, r²SCAN single point with band energies (9 atoms, 180 k-points, bands at 4 k-points): 8 s on 4 vCPUs (Intel Xeon 6975P-C).", "Our DFT code, r²SCAN DFPT Γ-point phonons, permittivity and Born charges with their ground state (9 atoms, 81 k-points, further k-points of its own for the field's response): 13 s on 16 vCPUs (AMD EPYC).", "pydefect, finite-size charge corrections, 18 runs: 2 to 5 s each on 4 vCPUs (AMD EPYC), summing to 46 s.", "Our DFT code, r²SCAN single point, 5 runs (72 atoms, 1 k-point): from 46 s to 2.4 min (spin-polarised) on 4 vCPUs (Intel Xeon), summing to 6.6 min.", "Our DFT code, r²SCAN single point with band energies (9 atoms, 180 k-points, bands at 18 k-points): 20 s on 4 vCPUs (Intel Xeon).", "Its runs, timed or not, include those on the perfect crystal, and any on an element, but not those behind its hull of competing phases."]}}